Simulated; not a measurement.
{"formula": "Sr3Mg7Pt4", "space_group": "C2/m", "property": "orbital make-up of the electronic states", "method": {"name": "r²SCAN, with Löwdin's projections of the states", "program": "our DFT code", "known_error": "In our tests on 61 crystals, our DFT code and VASP agreed within 0.05 eV on a centre and 1 point on a share nine times in ten, but another choice of orbitals often changes a share by 10 to 60% of itself, and typically moves a centre by 0.1 eV, or by 0.3 for an early metal's d and 0.7 for a metal's p."}, "notes": ["Our DFT code projects the states on free atoms' orbitals, made orthogonal by Löwdin's method, and our own script averages over energy, so counts and shares are approximate.", "A shell's centre is the mean energy of the middle 80% of its filled states, over all its element's atoms, and its marks are the means around their 10% and 90% points. Its count includes its share of the bonds, so a formally empty shell has one too.", "Energies are from the Fermi level, and states are counted down to −12 eV. A shell may have gaps between its marks, so its centre is a mean and needn't be a level. Weight in a distant band can pull a mark far out, and the centre too.", "Densities of states are of both spins, and are converged to about 5%, except beside narrow peaks and in dips. Those at the Fermi level are averaged over about 0.1 eV, so beside a steep edge they take in its tail.", "The empty d shell of Sr is projected on for the shares, and not for the counts.", "The d shell of Sr is wide enough to take in part of the neighbours' states, so its weight at the Fermi level can be too high.", "These states are calculated without spin–orbit coupling, which would split Pt 5d."], "caution": "Some of these results are doubtful; see the notes after them.", "structure": {"cell": {"a": 16.804, "b": 4.397, "c": 10.589, "beta": 125.22}, "sites": [["Sr", "2a", 0, 0, 0], ["Sr", "4i", 0.3059, 0, 0.2923], ["Mg", "2c", 0, 0, 0.5], ["Mg", "4i", 0.1698, 0, 0.4257], ["Mg", "4i", 0.3156, 0, 0.9822], ["Mg", "4i", 0.4897, 0, 0.716], ["Pt", "4i", 0.1077, 0, 0.8175], ["Pt", "4i", 0.3345, 0, 0.7265]], "relaxed_in": "r²SCAN", "starting_structure": "a calculated one from the Alexandria database"}, "values": {"filled_shells": {"Pt 5d": {"electrons_per_atom": 9.5, "centre_eV": -3.13, "lower_mark_eV": -3.8, "upper_mark_eV": -2.5}}, "states_at_the_fermi_level_per_eV_per_atom": 0.43, "mean_states_per_eV_per_atom_in_ranges_from_the_fermi_level": {"−1.5 to 0 eV": 0.34, "−0.3 to 0 eV": 0.36, "0 to 0.3 eV": 0.46, "0 to 1.5 eV": 0.51}, "shares_at_the_fermi_level_percent": {"Sr 4d": 27, "Pt 5d": 10, "the rest": 63}, "states_at_the_fermi_level_per_eV_per_atom_of_its_element": {"Sr 4d": 0.54, "Pt 5d": 0.15}}, "ground_state": {"method": "r²SCAN", "program": "our DFT code", "energy_above_hull_meV_per_atom": 34, "magnetic_order": "none"}, "notes_on_the_results": {"notes": ["Within 1.5 eV of the Fermi level the density of states, per eV and atom and averaged over about 0.1 eV, is highest (0.64) at +1.10 eV. Within 1.5 eV of the Fermi level it is lowest (0.27) at −0.85 eV.", "The rest of the states lies in shells that aren't named, such as most elements' outer s, or in no orbital, as between the atoms. At the Fermi level it is so large that the named shells are a poor description. Most metals' empty p shells aren't projected on, so their neighbours' counts and shares take in part of that weight."]}, "run_times": {"this_property": ["Our DFT code, r²SCAN single point with density of states, 2 runs (14 atoms, 9×9×9 k-mesh, 16×16×16 k-mesh for the density of states): 3.5 to 3.9 min each on 16 vCPUs (AMD EPYC).", "Of these, the runs added for the analysis of the shells (methods run: r²SCAN) used 57 vCPU-minutes.", "Of these, the runs added for the analysis of the Fermi level (methods run: r²SCAN) used 63 vCPU-minutes.", "A calculation may also rest on runs that weren't added for it."]}}